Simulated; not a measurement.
{"formula": "Na3GdBr6", "space_group": "P2_1/c", "property": "infrared spectrum", "method": {"name": "r²SCAN+rVV10, from the harmonic vibrations at Γ and the Born charges, with those charges from Berry phases, and with the electronic permittivity in HSE06", "program": "dft", "known_error": "In our tests of r²SCAN on 200 measured infrared and Raman lines of 41 crystals, half of the frequencies were within 1.6% and nine in ten within 7%, soft ones worst, but no intensity was compared with a measurement; none of those tests was on a magnet."}, "notes": ["By symmetry, the optical modes are 12Ag + 12Bg, seen in Raman spectra alone; and 17Au + 16Bu, seen in infrared spectra alone.", "Only a few kinds of bond are examined in naming a mode's motion, so it may also stretch others.", "The lines are at their harmonic, transverse frequencies. Stability away from Γ wasn't calculated. Intensities are areas, averaged over directions and for a mole of the formula as it's written. A relative one has the largest as 100, and is null where symmetry forbids the line. Brackets give the direction of the field that is absorbed. Only the main shares of the kinetic energy are given.", "The remaining notes are on the crystal's structure and ground state.", "The gap of a halide in r²SCAN+rVV10 is typically 25 to 35% too narrow, by our tests.", "r²SCAN+rVV10 can choose the wrong magnetic order, or give one to a crystal that really has none."], "caution": "Some of these results are doubtful; see the notes after them.", "structure": {"cell": {"a": 7.068, "b": 7.68, "c": 12.685, "beta": 122.8}, "sites": [["Na", "2a", 0, 0, 0], ["Na", "4e", 0.2037, 0.0966, 0.7426], ["Gd", "2d", 0.5, 0, 0.5], ["Br", "4e", 0.1029, 0.1793, 0.4282], ["Br", "4e", 0.2555, 0.6862, 0.4219], ["Br", "4e", 0.4072, 0.0593, 0.2558]], "relaxed_in": "r²SCAN+rVV10", "starting_structure": "a calculated one from the Materials Project"}, "values": {"infrared_active_lines": 33, "strongest_line_cm-1": 147, "its_intensity_km_per_mol": 126, "total_intensity_km_per_mol": 1153, "highest_polar_longitudinal_frequency_cm-1": 224, "lines": [{"frequency_cm-1": 18, "symmetry": "Bu (⊥ b)", "relative_intensity": 25, "raman_active": false, "kinetic_energy": "Br 73%, Gd 15%", "motion": "shifts GdBr₆ groups"}, {"frequency_cm-1": 23, "symmetry": "Au (∥ b)", "relative_intensity": 0, "raman_active": false, "kinetic_energy": "Br 80%, Gd 15%", "motion": "shifts GdBr₆ groups"}, {"frequency_cm-1": 38, "symmetry": "Ag", "relative_intensity": null, "raman_active": true, "kinetic_energy": "Br 86%", "motion": "turns GdBr₆ groups"}, {"frequency_cm-1": 41, "symmetry": "Bg", "relative_intensity": null, "raman_active": true, "kinetic_energy": "Br 94%", "motion": "turns GdBr₆ groups"}, {"frequency_cm-1": 44, "symmetry": "Au (∥ b)", "relative_intensity": 0, "raman_active": false, "kinetic_energy": "Br 67%, Gd 28%", "motion": "bends GdBr₆ groups"}, {"frequency_cm-1": 45, "symmetry": "Au (∥ b)", "relative_intensity": 2, "raman_active": false, "kinetic_energy": "Br 65%, Gd 19%, Na 16%"}, {"frequency_cm-1": 50, "symmetry": "Bu (⊥ b)", "relative_intensity": 9, "raman_active": false, "kinetic_energy": "Br 60%, Gd 25%, Na 15%", "motion": "bends GdBr₆ groups"}, {"frequency_cm-1": 51, "symmetry": "Au (∥ b)", "relative_intensity": 8, "raman_active": false, "kinetic_energy": "Br 76%, Gd 16%", "motion": "bends GdBr₆ groups"}, {"frequency_cm-1": 51, "symmetry": "Ag", "relative_intensity": null, "raman_active": true, "kinetic_energy": "Br 98%", "motion": "turns GdBr₆ groups"}, {"frequency_cm-1": 58, "symmetry": "Bg", "relative_intensity": null, "raman_active": true, "kinetic_energy": "Br 89%", "motion": "turns GdBr₆ groups"}, {"frequency_cm-1": 59, "symmetry": "Bu (⊥ b)", "relative_intensity": 3, "raman_active": false, "kinetic_energy": "Br 68%, Na 19%", "motion": "bends GdBr₆ groups"}, {"frequency_cm-1": 60, "symmetry": "Au (∥ b)", "relative_intensity": 0, "raman_active": false, "kinetic_energy": "Br 82%", "motion": "bends GdBr₆ groups"}, {"frequency_cm-1": 61, "symmetry": "Ag", "relative_intensity": null, "raman_active": true, "kinetic_energy": "Br 83%, Na 17%", "motion": "bends GdBr₆ groups"}, {"frequency_cm-1": 64, "symmetry": "Bg", "relative_intensity": null, "raman_active": true, "kinetic_energy": "Br 94%", "motion": "turns GdBr₆ groups"}, {"frequency_cm-1": 64, "symmetry": "Bu (⊥ b)", "relative_intensity": 22, "raman_active": false, "kinetic_energy": "Br 86%", "motion": "bends GdBr₆ groups"}, {"frequency_cm-1": 67, "symmetry": "Bu (⊥ b)", "relative_intensity": 21, "raman_active": false, "kinetic_energy": "Br 62%, Gd 26%", "motion": "bends GdBr₆ groups"}, {"frequency_cm-1": 69, "symmetry": "Ag", "relative_intensity": null, "raman_active": true, "kinetic_energy": "Br 76%, Na 24%", "motion": "turns GdBr₆ groups"}, {"frequency_cm-1": 70, "symmetry": "Au (∥ b)", "relative_intensity": 0, "raman_active": false, "kinetic_energy": "Br 52%, Na 33%", "motion": "bends GdBr₆ groups"}, {"frequency_cm-1": 74, "symmetry": "Bg", "relative_intensity": null, "raman_active": true, "kinetic_energy": "Br 86%", "motion": "bends GdBr₆ groups"}, {"frequency_cm-1": 74, "symmetry": "Au (∥ b)", "relative_intensity": 0, "raman_active": false, "kinetic_energy": "Br 68%, Gd 19%", "motion": "bends GdBr₆ groups"}, {"frequency_cm-1": 76, "symmetry": "Bu (⊥ b)", "relative_intensity": 11, "raman_active": false, "kinetic_energy": "Br 56%, Na 23%, Gd 21%", "motion": "bends GdBr₆ groups"}, {"frequency_cm-1": 78, "symmetry": "Au (∥ b)", "relative_intensity": 2, "raman_active": false, "kinetic_energy": "Br 63%, Na 29%"}, {"frequency_cm-1": 82, "symmetry": "Ag", "relative_intensity": null, "raman_active": true, "kinetic_energy": "Br 62%, Na 38%", "motion": "bends GdBr₆ groups"}, {"frequency_cm-1": 85, "symmetry": "Bu (⊥ b)", "relative_intensity": 20, "raman_active": false, "kinetic_energy": "Br 71%, Na 18%", "motion": "bends GdBr₆ groups"}, {"frequency_cm-1": 87, "symmetry": "Bg", "relative_intensity": null, "raman_active": true, "kinetic_energy": "Br 82%, Na 18%", "motion": "bends GdBr₆ groups"}, {"frequency_cm-1": 92, "symmetry": "Au (∥ b)", "relative_intensity": 0, "raman_active": false, "kinetic_energy": "Na 58%, Br 38%"}, {"frequency_cm-1": 94, "symmetry": "Ag", "relative_intensity": null, "raman_active": true, "kinetic_energy": "Br 91%", "motion": "bends GdBr₆ groups"}, {"frequency_cm-1": 96, "symmetry": "Bg", "relative_intensity": null, "raman_active": true, "kinetic_energy": "Br 94%", "motion": "bends GdBr₆ groups"}, {"frequency_cm-1": 99, "symmetry": "Bu (⊥ b)", "relative_intensity": 93, "raman_active": false, "kinetic_energy": "Na 67%, Br 31%"}, {"frequency_cm-1": 102, "symmetry": "Ag", "relative_intensity": null, "raman_active": true, "kinetic_energy": "Br 62%, Na 38%"}, {"frequency_cm-1": 111, "symmetry": "Ag", "relative_intensity": null, "raman_active": true, "kinetic_energy": "Na 70%, Br 30%"}, {"frequency_cm-1": 112, "symmetry": "Au (∥ b)", "relative_intensity": 22, "raman_active": false, "kinetic_energy": "Na 65%, Br 35%"}, {"frequency_cm-1": 113, "symmetry": "Bg", "relative_intensity": null, "raman_active": true, "kinetic_energy": "Na 54%, Br 46%"}, {"frequency_cm-1": 116, "symmetry": "Bu (⊥ b)", "relative_intensity": 61, "raman_active": false, "kinetic_energy": "Na 54%, Br 46%"}, {"frequency_cm-1": 118, "symmetry": "Bg", "relative_intensity": null, "raman_active": true, "kinetic_energy": "Na 66%, Br 34%"}, {"frequency_cm-1": 130, "symmetry": "Bu (⊥ b)", "relative_intensity": 12, "raman_active": false, "kinetic_energy": "Na 84%"}, {"frequency_cm-1": 131, "symmetry": "Au (∥ b)", "relative_intensity": 19, "raman_active": false, "kinetic_energy": "Na 84%"}, {"frequency_cm-1": 133, "symmetry": "Ag", "relative_intensity": null, "raman_active": true, "kinetic_energy": "Br 98%", "motion": "stretches Gd–Br antisymmetrically"}, {"frequency_cm-1": 138, "symmetry": "Ag", "relative_intensity": null, "raman_active": true, "kinetic_energy": "Br 91%", "motion": "stretches Gd–Br antisymmetrically"}, {"frequency_cm-1": 142, "symmetry": "Bg", "relative_intensity": null, "raman_active": true, "kinetic_energy": "Br 95%", "motion": "stretches Gd–Br antisymmetrically"}, {"frequency_cm-1": 147, "symmetry": "Au (∥ b)", "relative_intensity": 84, "raman_active": false, "kinetic_energy": "Na 53%, Br 36%"}, {"frequency_cm-1": 147, "symmetry": "Bu (⊥ b)", "relative_intensity": 100, "raman_active": false, "kinetic_energy": "Na 49%, Br 39%"}, {"frequency_cm-1": 151, "symmetry": "Bg", "relative_intensity": null, "raman_active": true, "kinetic_energy": "Br 55%, Na 45%"}, {"frequency_cm-1": 152, "symmetry": "Ag", "relative_intensity": null, "raman_active": true, "kinetic_energy": "Na 78%, Br 22%"}, {"frequency_cm-1": 158, "symmetry": "Bg", "relative_intensity": null, "raman_active": true, "kinetic_energy": "Na 58%, Br 42%"}, {"frequency_cm-1": 159, "symmetry": "Bu (⊥ b)", "relative_intensity": 80, "raman_active": false, "kinetic_energy": "Br 49%, Gd 38%", "motion": "stretches Gd–Br antisymmetrically"}, {"frequency_cm-1": 164, "symmetry": "Au (∥ b)", "relative_intensity": 87, "raman_active": false, "kinetic_energy": "Br 48%, Gd 46%", "motion": "stretches Gd–Br antisymmetrically"}, {"frequency_cm-1": 165, "symmetry": "Bu (⊥ b)", "relative_intensity": 62, "raman_active": false, "kinetic_energy": "Br 46%, Gd 43%", "motion": "stretches Gd–Br antisymmetrically"}, {"frequency_cm-1": 168, "symmetry": "Ag", "relative_intensity": null, "raman_active": true, "kinetic_energy": "Br 99%", "motion": "stretches Gd–Br symmetrically"}, {"frequency_cm-1": 169, "symmetry": "Bg", "relative_intensity": null, "raman_active": true, "kinetic_energy": "Br 90%", "motion": "stretches Gd–Br symmetrically"}, {"frequency_cm-1": 176, "symmetry": "Au (∥ b)", "relative_intensity": 23, "raman_active": false, "kinetic_energy": "Br 39%, Gd 34%, Na 27%", "motion": "stretches Gd–Br antisymmetrically"}, {"frequency_cm-1": 179, "symmetry": "Bu (⊥ b)", "relative_intensity": 17, "raman_active": false, "kinetic_energy": "Na 59%, Br 27%"}, {"frequency_cm-1": 180, "symmetry": "Au (∥ b)", "relative_intensity": 0, "raman_active": false, "kinetic_energy": "Na 36%, Br 35%, Gd 30%", "motion": "stretches Gd–Br antisymmetrically"}, {"frequency_cm-1": 185, "symmetry": "Au (∥ b)", "relative_intensity": 36, "raman_active": false, "kinetic_energy": "Na 62%, Br 23%, Gd 16%"}, {"frequency_cm-1": 187, "symmetry": "Bu (⊥ b)", "relative_intensity": 55, "raman_active": false, "kinetic_energy": "Na 62%, Br 32%"}, {"frequency_cm-1": 188, "symmetry": "Au (∥ b)", "relative_intensity": 34, "raman_active": false, "kinetic_energy": "Na 86%"}, {"frequency_cm-1": 191, "symmetry": "Bu (⊥ b)", "relative_intensity": 2, "raman_active": false, "kinetic_energy": "Na 74%, Gd 20%"}]}, "ground_state": {"method": "r²SCAN+rVV10", "program": "dft", "energy_above_hull_meV_per_atom": 19, "magnetic_order": "ferromagnetic", "kind_of_order_is_decided_in_this_method": false}, "notes_on_the_results": {"notes": ["Those differ slightly, which adds to the error of any difference between the runs, and can by itself fail a check.", "The field's k-mesh was a little too coarse. So HSE06's response is corrected by half of the change that PBEsol shows from that mesh to a converged one, since HSE06's electronic permittivity changed by about that share in our tests. Uncorrected, the mean electronic permittivity is 3.02. In our tests HSE06's electronic permittivity was 5% below the measured one in MnO, and 7 to 25% below PBEsol+U's in four oxides.", "The second strongest line, at 99 cm⁻¹, is 93% as strong as the strongest, so a small error could make them change places.", "The Born charges, as means over directions and each element's atoms, are 1.20 for Na, 3.52 for Gd and −1.19 for Br. A line's dipole needn't follow from the mean Born charges, since their principal values run from −2.00 to −0.72 for Br.", "The polar mode at 18 cm⁻¹ is so soft that a small error in the forces would move it far.", "The lowest vibration at Γ, at 18 cm⁻¹, is too near zero to tell whether the crystal would distort.", "The remaining notes are on the crystal's structure and ground state.", "The magnetic order is undecided, since the lowest states are too close to rank with confidence. The spins lie 7.1 Å or more apart and hardly couple, so they would be paramagnetic at all but the lowest temperatures.", "The gap depends on the order: in r²SCAN+rVV10 and on the same k-points, another state, with opposed spins and no net moment, has a gap that is 0.05 eV wider."]}, "run_times": {"this_property": ["r²SCAN+rVV10 finite-difference Γ-point phonons with their ground state (20 atoms, 24 k-points, spin-polarised): 4.8 min on 16 vCPUs (AMD EPYC).", "r²SCAN+rVV10 single point with Berry-phase polarisation, 31 runs (20 atoms, 36 k-points, spin-polarised): 11 to 49 s each on 16 vCPUs, summing to 15 min.", "HSE06 single point (20 atoms, 4 k-points, spin-polarised): 29 s on 16 vCPUs (Intel Xeon).", "HSE06 DFPT permittivity and Born charges with their ground state (20 atoms, 4 k-points, spin-polarised): 17 min on 32 vCPUs (Intel Xeon).", "PBEsol single point (20 atoms, 24 k-points, spin-polarised): 22 s on 4 vCPUs (AMD EPYC).", "PBEsol single point (20 atoms, 72 k-points, spin-polarised): 16 s on 16 vCPUs (Intel Xeon).", "PBEsol single point with band energies, 2 runs (20 atoms, 72 k-points, spin-polarised): 22 s (bands at 25 k-points) and 29 s (bands at 54 k-points) on 16 vCPUs (Intel Xeon).", "PBEsol DFPT permittivity and Born charges with their ground state (20 atoms, 4 k-points, spin-polarised): 2.1 min on 16 vCPUs (Intel Xeon).", "PBEsol DFPT permittivity and Born charges with their ground state (20 atoms, 24 k-points, further k-points of its own for the field's response, spin-polarised): 91 s on 16 vCPUs (Intel Xeon).", "Together these used 16 vCPU-hours."]}}